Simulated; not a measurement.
{"formula": "HfZrAu4", "space_group": "P4/mmm", "property": "surface energy and work function", "of": {"face": "(1 1 0)", "termination": "HfZrAu4, with HfZrAu4 at 2.52 Å beneath it as cut"}, "method": {"name": "r²SCAN on a slab", "program": "dft", "known_error": "In our r²SCAN tests, work functions were 0.2 eV too low on average and up to 0.7 (37 faces of 16 crystals), and five elements' mean surface energies within 21% of measurement; compounds' are untested."}, "notes": ["The surface stress is rough: in our test on one face of a metal, it went from 0.8 to 1.9 N/m with the mesh and the thickness.", "The slab is bare and stoichiometric. A learned potential (PET-OMat) chose its cut and starting positions, from which r²SCAN relaxed it. A reconstruction may have been missed, and no other thickness was tried.", "The values leave out spin–orbit coupling."], "caution": "Some of these results are doubtful; see the notes after them.", "values": {"surface_energy_J_per_m2": 1.2, "work_function_eV": 4.44, "tensile_surface_stress_averaged_over_directions_N_per_m": 3.3, "outer_atoms_move_out_from_slab_middle_A": {"Zr": 0.02, "Au": 0.01, "Hf": -0.06}}, "structure": {"cell": {"a": 3.563, "c": 8.772}, "sites": [["Hf", "1a", 0, 0, 0], ["Zr", "1d", 0.5, 0.5, 0.5], ["Au", "2g", 0, 0, 0.3297], ["Au", "2h", 0.5, 0.5, 0.1653]], "relaxed_in": "r²SCAN", "starting_structure": "a calculated one from the Alexandria database", "slab": {"atoms": 30, "thickness_A": 12.6, "surface_cell": {"a": 5.04, "b": 8.77, "gamma": 90.0}}}, "ground_state": {"method": "r²SCAN", "program": "dft", "energy_above_hull_meV_per_atom": 0, "magnetic_order": "ferromagnetic", "kind_of_order_is_decided_in_this_method": false}, "notes_on_the_results": {"notes": ["The slab loses the crystal's weak moments, of up to 0.22 μB, so its energy is counted from the crystal without them. A run can lose moments even where they would lower its energy, so a slab with moments may be lower.", "The cut breaks 9.0 Au–Au (2.90 Å), 9.0 Hf–Au (2.91 Å), 9.0 Zr–Au (2.93 Å), 4.5 Hf–Hf (3.56 Å) and 4.5 Zr–Zr (3.56 Å) bonds per nm², for the two new faces together.", "The remaining notes are on the crystal's structure and ground state.", "The magnetic order is undecided, since the lowest states are too close to rank with confidence. DFT often gives a metal weak moments that the real one lacks, so this one's may not be real."]}, "run_times": {"this_property": ["The learned potential PET-OMat, first guess at the structure, which DFT may not use (6 atoms): 10 s on 4 vCPUs (AMD EPYC).", "The learned potential PET-OMat, screening and relaxations of candidate slabs, 3 runs (at most 96 atoms): from 24 s (1 face) to 2.7 min (14 faces) on 16 vCPUs (AMD EPYC), summing to 4.0 min.", "r²SCAN relaxation in a fixed cell, 6 runs (spin-polarised, cell with vacuum): from 44 s (12 atoms, 121 k-points, 4 steps) to 7.5 min (36 atoms, 30 k-points, 10 steps) on 16 vCPUs, summing to 18 min.", "r²SCAN single point, 9 runs (spin-polarised): from 36 s (6 atoms, 2,048 k-points) to 4.7 min (36 atoms, 56 k-points, cell with vacuum) on 16 vCPUs, summing to 20 min.", "r²SCAN single point (6 atoms, 2,002 k-points): 1.7 min on 4 vCPUs (Intel Xeon).", "Together these used 12 vCPU-hours.", "These runs were for 5 cuts of its faces together."]}}